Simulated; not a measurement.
{"formula": "Y2ScMg6", "space_group": "P6/mmm", "property": "optical response and colour of a metal", "method": {"name": "r²SCAN", "program": "dft", "known_error": "In our tests on 21 metals, its reflectance near 633 nm missed the measured one by 4 percentage points in the median, but by 19 to 28 in copper, TiN and AuAl₂, and in an earlier test by 38 in VN."}, "notes": ["The spectrum is that of independent particles, without local fields or spin–orbit coupling. The free electrons' damping isn't calculated, but taken as 0.1 eV. The transitions between bands are smeared by 0.1 eV, and their lifetimes, which would smooth peaks and dips, are left out.", "A reflectance is a flat surface's at normal incidence, and the colour is that of its mirror reflection in daylight. They and ε are means over polarisations. The film is free-standing and has that mean ε, and the sunlight is AM1.5G. The sphere is far smaller than the wavelength, and a value for a range is a mean over photon energy.", "These are the figures of the magnetic order that is given, and can change much with that order. The plasma energy and colour can be far off if the moments are false.", "The lowest plasmon is taken as the first energy at which ε₁ rises through zero with an ε₂ under 2, or under 5 if that zero is sharp. The strongest peak of energy loss can lie far higher. Over 8 eV ε₁ often grazes zero, so the plasmon can be many eV wide, and another zero could have counted. Its energy hasn't been tested against measurement."], "caution": "The crystal's structure or ground state is in some doubt; see the notes after the results.", "structure": {"cell": {"a": 8.949, "c": 3.283}, "sites": [["Y", "2c", "1/3", "2/3", 0], ["Sc", "1a", 0, 0, 0], ["Mg", "6k", 0.3279, 0, 0.5]], "relaxed_in": "r²SCAN", "starting_structure": "a calculated one from the Alexandria database"}, "values": {"unscreened_plasma_energy_of_free_electrons_eV": 4.26, "least_unscreened_plasma_energy_over_polarisations_eV": 3.69, "polarisation_of_plasmon_and_onset": "along c", "lowest_plasmon_eV": 11.74, "interband_onset_eV": null, "reflectance_percent": {"450 nm": 56, "550 nm": 64, "633 nm": 65, "650 nm": 64}, "permittivity_at_633_nm": {"ε1": -9.2, "ε2": 15}, "interband_ε2": {"0.5 eV": 54, "0.75 eV": 53, "1 eV": 38, "1.25 eV": 25, "1.5 eV": 17, "2 eV": 14, "3 eV": 6.8, "5 eV": 5.5}, "plasmonic_quality_−ε1/ε2_at_633_nm": 0.63, "colour_CIELAB": {"L*": 84, "a*": -1, "b*": 6, "C*": 6}, "sunlight_absorbed_by_an_opaque_piece_percent": 34, "daylight_through_a_10_nm_film_percent": 35, "width_of_hyperbolic_range_eV": 0.0, "absorption_of_a_small_sphere_in_water_um2_per_um3": {"400 to 700 nm": 25, "700 to 1350 nm": 5.7}, "mean_interband_ε2_from_800_to_2500_nm": 37}, "ground_state": {"method": "r²SCAN", "program": "dft", "energy_above_hull_meV_per_atom": 42, "magnetic_order": "ferromagnetic", "kind_of_order_is_decided_in_this_method": false}, "notes_on_the_results": {"notes": ["The free electrons' plasma energy is 4.26 eV (3.7 across c and 5.2 along c). The plasmon is given for light polarised along c, where the crystal conducts best. With the transitions between bands, the lowest plasmon lies at 11.74 eV, where that polarisation's ε₁ rises through zero and ε₂, with the free electrons' part, is 0.10.", "Up to 8 eV, the mean ε₂ of the transitions between bands has a local peak of 8.9 at 3.7 eV. For light polarised along c, the ε₂ of the transitions between bands is already over 1 at 0.3 eV, the lowest energy that is looked at, so no onset is given. A clear window, in which it stays under 1 just above the plasmon, is looked for only where the plasmon lies under 5 eV.", "At 633 nm, by axis, ε is −4.9 + 16i across c and −18 + 11i along c. Depending on the polarisation, it reflects 57% across c and 79% along c, a contrast of 22 points.", "Between 0.5 and 5 eV, a small sphere of it in water absorbs with its most prominent peak at 3.14 eV, where its cross-section for each volume is 59 μm² per μm³ and ε is −3.5 + 3.7i for the polarisation that absorbs most. By 5 eV that cross-section has risen further, to 96. The sphere's plasmon needs ε₁ near −3.5 and a small ε₂.", "From 3.28 eV to 3.33 eV, ε₁ is negative for one polarisation and positive for another. But to count as hyperbolic it has to be larger in size than ε₂ in both, and no such range is 0.05 eV wide. Within that stretch it comes nearest at 3.32 eV, where ε is 0.14 + 9.3i across c and −1.9 + 4.3i along c.", "The remaining notes are on the crystal's structure and ground state.", "DFT often gives a metal weak moments that the real one lacks, so this one's may not be real."]}, "run_times": {"this_property": ["r²SCAN single point with independent-particle optics (9 atoms, 540 k-points, 128 bands, k·p interpolation between the k-points, spin-polarised): 3.0 min on 4 vCPUs (AMD EPYC)."]}}